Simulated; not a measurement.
{"formula": "SrPuRuO6", "space_group": "P-31c", "property": "relaxed structure and formation energy", "method": {"name": "r²SCAN", "program": "dft", "known_error": "On compounds of Pa to Cm in our tests, with or without rVV10, it missed over 50 measured formation enthalpies by 0.07 to 0.08 eV per atom and 147 volumes by 2.2% on average."}, "notes": ["A learned potential took the relaxation's first steps, and DFT finished it. No distortion of lower symmetry was looked for, except any that an order of spins or orbitals brings, so the crystal may be unstable against one.", "The values with spin–orbit coupling rest on a further run, with no atom moved and the spins started along c. All the others leave it out. With Pa to Cm we haven't tested the coupling's effect on the formation energy against measurement, and it can differ much between functionals and between programs.", "The hull is built from a list of measured and predicted phases of these elements, in the same method. Most of those were relaxed by a learned potential and then loosely by DFT, which in a few left the potential's cell as it was.", "In our tests the cohesive energies of 22 transition metals missed by 0.4 eV per atom on average, and a compound carries its elements' errors in proportion.", "In our tests the cohesive energies of Th to Cm missed by up to 1 eV per atom.", "The density takes Pu's mass number as 244.", "Our list of phases has no other structure of this formula, so none was compared.", "A partly filled 5f shell has several states in r²SCAN, and a calculation can end in one that is up to 0.1 eV per atom above the lowest, with another gap and another ranking of the magnetic orders.", "The moments on plutonium are the spins alone, without the orbital moment, which opposes the spin and is usually as large or larger. The real moments on plutonium, and their order, may be quite different, or they may vanish.", "Plutonium has no stable isotope, so this crystal is radioactive.", "Its gap is called direct or indirect in the zone of the magnetic cell, which is twice as large as the crystal's primitive cell and folds its bands. r²SCAN puts the filled 5f levels of plutonium too high and the empty ones too low, so the real gap may be much wider than r²SCAN's, as it was by 1.5 to 2 eV in our tests of three dioxides.", "With spin–orbit coupling a gap in r²SCAN is usually too narrow, so it needn't be nearer the real one than the gap without.", "The magnetic orders were compared without spin–orbit coupling, which is strong on Ru, and can change which is lowest.", "r²SCAN can choose the wrong magnetic order, or give one to a crystal that really has none."], "caution": "Some of these results are doubtful; see the notes after them.", "structure": {"cell": {"a": 5.441, "c": 10.562}, "sites": [["Sr", "2b", 0, 0, 0], ["Pu", "2c", "1/3", "2/3", 0.25], ["Ru", "2d", "2/3", "1/3", 0.25], ["O", "12i", 0.0235, 0.3801, 0.6467]], "relaxed_in": "r²SCAN", "before_relaxation": {"source": "a calculated one from the Alexandria database", "space_group": "P-31c", "cell": {"a": 5.356, "c": 11.059}, "sites": [["Sr", "2b", 0, 0, 0], ["Pu", "2c", "1/3", "2/3", 0.25], ["Ru", "2d", "2/3", "1/3", 0.25], ["O", "12i", 0.0102, 0.3675, 0.6482]]}}, "values": {"formation_energy_eV_per_atom": -2.367, "energy_above_hull_meV_per_atom": 70, "cohesive_energy_eV_per_atom": 5.52, "band_gap_eV": 1.0, "gap_is_direct": true, "least_direct_gap_eV": 1.0, "density_g_per_cm3": 6.48, "volume_Å3_per_atom": 15.05, "magnetic_order": "antiferromagnetic", "kind_of_order_is_decided_in_this_method": true, "net_moment_μB_per_formula_unit": 0.0, "formation_energy_with_spin_orbit_eV_per_atom": -2.406, "band_gap_with_spin_orbit_eV": 0.88, "dimensions_of_bonding": 3, "is_polar": false, "nearest_neighbours_Å": {"Ru–O": 1.96, "Pu–O": 2.13, "Sr–O": 2.54}, "neighbours": {"Sr": "6 O at 2.54 Å [SrO₆ octahedron, angles 87 to 93°]", "Pu": "6 O at 2.13 Å [PuO₆ octahedron, angles 76 to 96°]", "Ru": "6 O at 1.96 Å [RuO₆ octahedron, angles 84 to 93°]", "O": "1 Ru at 1.96 Å, 1 Pu at 2.13 Å and 1 Sr at 2.54 Å"}, "shortest_distances_of_other_pairs_Å": {"Pu–Ru": 3.14}, "lowest_mixture_of_other_formulas": [{"formula": "SrRu2O6", "space_group": "P-31m", "share_of_atoms": 0.5, "formation_energy_eV_per_atom": -1.666, "structure_is_from": "the Materials Project"}, {"formula": "SrPuO4", "space_group": "Pbcm", "share_of_atoms": 0.333, "formation_energy_eV_per_atom": -3.02, "structure_is_by_analogy": true}, {"formula": "PuO2", "space_group": "Fm-3m", "share_of_atoms": 0.167, "formation_energy_eV_per_atom": -3.581, "structure_is_from": "the Materials Project"}], "energy_above_that_mixture_meV_per_atom": 70}, "notes_on_the_results": {"notes": ["Through its 6 O, Sr shares corners with 6 Pu and 6 Ru. Through its 6 O, Pu shares edges with 3 Ru, and corners with 6 Sr. Through its 6 O, Ru shares edges with 3 Pu, and corners with 6 Sr.", "The formation energy is relative to fcc Sr (ferromagnetic in r²SCAN, unlike the real metal; the moments lower that metal by about 8 meV per Sr atom), distorted δ-Pu (not its usual form, antiferromagnetic in r²SCAN, unlike the real metal), hcp Ru and O₂ molecules.", "In its magnetic order, a distortion shifts atoms by up to 0.02 Å, which is averaged out in the structure that is given.", "Its band edges weren't searched for again with spin–orbit coupling, so its gap with that may be too wide."]}, "run_times": {"relaxation_and_ground_state": ["The learned potential PET-OMat, first guess at the structure, which DFT may not use (18 atoms): 7 s on 4 vCPUs (AMD EPYC).", "r²SCAN single point, 11 runs (18 atoms): from 19 s (75 k-points, light settings) to 2.0 min (75 k-points, spin-polarised, light settings) on 4 vCPUs (Intel Xeon), summing to 13 min.", "r²SCAN single point, 58 runs (spin-polarised): from 13 s (18 atoms, 144 k-points, light settings) to 12 min (36 atoms, 72 k-points) on 16 vCPUs, summing to 2.7 h.", "r²SCAN single point (36 atoms, 96 k-points, spin-polarised): 23 min on 32 vCPUs (Intel Xeon).", "r²SCAN relaxation, 12 runs (spin-polarised): from 38 s (18 atoms, 75 k-points, 6 steps) to 6.3 min (36 atoms, 20 k-points, 9 steps) on 16 vCPUs, summing to 32 min.", "r²SCAN relaxation, 2 runs (36 atoms, spin-polarised): 13 min (45 k-points, 8 steps) and 14 min (40 k-points, 7 steps) on 32 vCPUs (Intel Xeon).", "r²SCAN relaxation, with its SCF unconverged (36 atoms, 40 k-points, spin-polarised): 2.8 min on 16 vCPUs (Intel Xeon).", "r²SCAN single point with band energies, 3 runs (36 atoms, 96 k-points, spin-polarised): from 8.2 min (bands at 94 k-points) to 18 min (bands at 15 k-points) on 32 vCPUs (Intel Xeon), summing to 39 min.", "r²SCAN single point with band energies (36 atoms, 16 k-points, bands at 14 k-points, spin-polarised): 3.4 min on 16 vCPUs (Intel Xeon).", "r²SCAN+SOC single point with band energies (36 atoms, 16 k-points, bands at 14 k-points): 33 min on 16 vCPUs (Intel Xeon).", "Together these used 111 vCPU-hours."]}}